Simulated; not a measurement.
{"formula": "Sr3Te2S", "space_group": "I4/mmm", "property": "self-trapping of a carrier as a small polaron", "of": {"carrier": "hole"}, "method": {"name": "r²SCAN+rVV10 supercell at one k-point, searched from several distortions in PBEsol, with the carrier's self-interaction avoided by taking its energy from an orbital of the distorted, neutral cell and its forces from a run with a twentieth of it, and corrected for the cell's size", "program": "VASP 6.6.1, with our DFT code for the permittivities, and pydefect 0.10.1 for the correction", "known_error": "In 34 cases in oxides and halides, of which only three were free holes, it agreed with measurement on whether a carrier traps itself."}, "notes": ["A starting distortion around a single atom was calculated for Te and S, and for no other element.", "The values leave out spin–orbit coupling.", "The remaining notes are on the crystal's structure and ground state.", "The gap in r²SCAN+rVV10 is typically 20 to 30% too narrow, by our tests.", "With spin–orbit coupling a gap in r²SCAN+rVV10 is usually too narrow, so it needn't be nearer the real one than the gap without."], "values": {"trapping_energy_eV": 0.0}, "structure": {"cell": {"a": 4.589, "c": 19.305}, "sites": [["Sr", "2a", 0, 0, 0], ["Sr", "4e", 0, 0, 0.3433], ["Te", "4e", 0, 0, 0.168], ["S", "2b", 0, 0, 0.5]], "relaxed_in": "r²SCAN+rVV10", "starting_structure": "a calculated one from the Alexandria database"}, "ground_state": {"method": "r²SCAN+rVV10", "program": "our DFT code", "energy_above_hull_meV_per_atom": 64, "magnetic_order": "none"}, "notes_on_the_results": {"notes": ["The supercell has 54 atoms, and its images lie 13.7 Å apart. In that cell, at one mean-value k-point, away from Γ, VASP relaxed four starting distortions with PBEsol, and then with r²SCAN+rVV10 the lowest that stayed localised and the likeliest that didn't. In r²SCAN+rVV10, at that k-point, the undistorted cell's highest filled orbital is 89% on Te and 7% on Sr, counting only what lies within spheres about the atoms.", "No self-trapped hole was found. Held on a pair of Te that were 4.53 Å apart, it costs 0.37 eV more than a free hole at the valence-band top, and is on the verge of spreading out. So the trapping energy is given as 0. A large polaron, wider than the cell, isn't ruled out."]}, "run_times": {"this_property": ["Our DFT code, r²SCAN single point, 2 runs (6 atoms): 5 s (75 k-points) and 7 s (243 k-points) on 4 vCPUs (AMD EPYC).", "Our DFT code, r²SCAN single point with band energies, 3 runs (6 atoms, 75 k-points): from 5 s (bands at 6 k-points) to 10 s (bands at 50 k-points) on 4 vCPUs (AMD EPYC), summing to 22 s.", "Our DFT code, r²SCAN DFPT Γ-point phonons, permittivity and Born charges with their ground state (6 atoms, 72 k-points, further k-points of its own for the field's response): 26 s on 16 vCPUs (Intel Xeon).", "pydefect, finite-size charge corrections, 6 runs: 2 to 3 s each on 4 vCPUs (AMD EPYC), summing to 14 s."]}}